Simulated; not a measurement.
{"formula": "Sc3NiGa3Sn2", "space_group": "P-62m", "property": "electric field gradients and quadrupole couplings", "method": {"name": "r²SCAN", "program": "our DFT code", "known_error": "In our tests on 74 crystals, 83 quadrupole couplings of various elements lay typically 10% from the measured ones, and within 25% four times in five, though small ones can be far off."}, "notes": ["The gradients are for atoms at rest. Vzz is the tensor's principal value of largest size. A coupling is the size of eQVzz/h, for the isotope's tabulated quadrupole moment Q (Stone, IAEA, INDC(NDS)-0833, 2021).", "Spin–orbit coupling is left out, which can move the gradients at and beside Sn. In our tests it moved some heavy elements' by next to nothing, and Bi's in Bi₂Se₃ by over half.", "The gradient at Ni is less sure than the known error says. In our repeats of gradients over 0.3 × 10²¹ V/m² that passed our other checks, our DFT code's and VASP's sizes differed by over a quarter at 17 of 48 sites of Ni and 12 of 44 of Ir, against 4% of all others."], "caution": "Some of these results are doubtful; see the notes after them.", "values": {"sites": {"Sc": {"Vzz_1e21_V_per_m2": 0.23, "asymmetry": 0.63, "isotope": "45Sc", "quadrupole_coupling_size_MHz": 1.23, "highest_NQR_line_MHz": 0.253}, "Ni": {"Vzz_1e21_V_per_m2": -0.6, "asymmetry": 0.0, "isotope": "61Ni", "quadrupole_coupling_size_MHz": 2.34, "highest_NQR_line_MHz": 1.17}, "Ga": {"Vzz_1e21_V_per_m2": -7.04, "asymmetry": 0.51, "Vzz_axis": "along c", "isotope": "69Ga", "quadrupole_coupling_size_MHz": 29.1, "highest_NQR_line_MHz": 15.2}, "Sn": {"Vzz_1e21_V_per_m2": -13.9, "asymmetry": 0.0}}}, "structure": {"cell": {"a": 7.015, "c": 4.033}, "sites": [["Sc", "3f", 0.3718, 0, 0], ["Ni", "1a", 0, 0, 0], ["Ga", "3g", 0.7772, 0, 0.5], ["Sn", "2d", "1/3", "2/3", 0.5]], "relaxed_in": "r²SCAN", "starting_structure": "a calculated one from the Alexandria database"}, "ground_state": {"method": "r²SCAN", "program": "our DFT code", "energy_above_hull_meV_per_atom": 79, "magnetic_order": "none"}, "notes_on_the_results": {"notes": ["By Löwdin's projections, Ga's p orbital along the axis of Vzz holds 0.98 electrons, and the two across it 0.73 each on average. These counts move charge from anions to cations, so they compare only between sites with like neighbours, and to about 0.03 electron. In our tests such counts followed large changes of a gradient, but not always those of about 10%.", "At Sc, Ni and Sn, a coarser mesh of k-points may change the gradient by up to a quarter, or by 0.04 × 10²¹ V/m² where it is small."]}, "run_times": {"this_property": ["Our DFT code, r²SCAN single point with electric field gradients (9 atoms, 2,880 k-points): 41 s on 16 vCPUs (Intel Xeon).", "Our DFT code, r²SCAN single point with electric field gradients (9 atoms, 1,296 k-points): 79 s on 4 vCPUs (Intel Xeon).", "Our DFT code, r²SCAN single point (9 atoms, 588 k-points): 55 s on 4 vCPUs (Intel Xeon).", "Together these used 20 vCPU-minutes."]}}